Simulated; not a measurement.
{"formula": "NdAsO4", "space_group": "I4_1/a", "property": "refractive index and optical absorption", "method": {"name": "r²SCAN by independent particles, moved to HSE06's gap, without excitons, local fields, phonons or spin–orbit coupling", "program": "our DFT code"}, "notes": ["The 4f electrons of Nd are held in the core, so every transition from or to them is missing, and the real crystal can absorb light below these onsets.", "The onsets share the error of HSE06's gap. In our tests on 19 crystals other than halides to which it gave over 6 eV, HSE06 missed the measured gap, mostly an edge of absorption, by 0.65 eV on average, and was usually too narrow.", "The remaining notes are on the crystal's structure and ground state.", "Nd is calculated as trivalent, with its 4f electrons held in the core, so their moment and levels are left out. Its PAW file is pslibrary's, regenerated with an added f projector that was set by agreement with VASP.", "The gap in r²SCAN is usually too narrow, but the 4f levels that are left out, above all Pr's and Tb's, can really lie inside a wide gap, and make the real one narrower still."], "values": {"refractive_index_at_long_wavelengths": 1.87, "electronic_permittivity": 3.5, "refractive_index_at_589_nm": 1.9, "refractive_index_at_589_nm_by_polarisation": {"across c": 1.9, "along c": 1.88}, "birefringence_at_long_wavelengths": 0.02, "birefringence_at_589_nm": 0.021, "abbe_number": 54, "onset_of_direct_absorption_at_1_per_μm_eV": 6.25, "onset_above_band_gap_eV": 0.04, "onset_of_direct_absorption_at_10_per_μm_eV": 6.66, "direct_absorption_at_589_nm_per_μm": 0, "efficiency_of_an_ideal_solar_cell_0.5_μm_thick_by_direct_absorption_percent": 0.0}, "structure": {"origin_choice": 2, "cell": {"a": 5.121, "c": 11.634}, "sites": [["Nd", "4a", 0, 0.25, 0.125], ["As", "4b", 0, 0.25, 0.625], ["O", "16f", 0.1351, 0.004, 0.7024]], "relaxed_in": "r²SCAN", "starting_structure": "a calculated one from the Materials Project"}, "ground_state": {"method": "r²SCAN", "program": "our DFT code", "energy_above_hull_meV_per_atom": 0, "magnetic_order_without_4f_moments": "none"}, "notes_on_the_results": {"notes": ["Every transition is moved up by 1.20 eV, which makes the least direct gap 6.21 eV, as in HSE06. That is also its band gap.", "The transition across r²SCAN's least direct gap, at Γ, is allowed: its Kane energy 2|p|²/m is 2.51 eV, as a mean over polarisations (3.8 across c and 0.00 along c). That is summed over the 2 transitions within about 0.03 eV of the lowest.", "Some polarisation reaches 1 per μm at 6.23 eV, and at 6.38 eV all of them do, a spread of 0.16 eV. By axis, it is first reached at 6.23 eV across c and 6.38 eV along c.", "Up to 13 eV, the mean ε₂, smoothed, has peaks of 4.7 at 9.0 eV, 5.0 at 9.8 eV and 5.1 at 10.6 eV."], "on_the_method": {"known_error": "We have no test with 4f electrons held in the core, and in our tests on 54 other crystals with direct gaps over 1.2 eV, it missed the refractive index measured below the gap by 3% on average."}}, "run_times": {"this_property": ["Our DFT code, HSE06 single point with band energies (12 atoms, 32 k-points, bands at 4 k-points): 35 s on 16 vCPUs (AMD EPYC).", "Our DFT code, r²SCAN single point with independent-particle optics, 2 runs (12 atoms, 128 k-points): 13 s (1 k-point for the optics, 33 empty bands) and 2.3 min (45 empty bands) on 4 vCPUs (AMD EPYC).", "Together these used 19 vCPU-minutes."]}}